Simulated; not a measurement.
{"material": "amorphous Hf₅₄Ta₃₈Si₈ oxide", "family": "amorphous high-κ oxides", "design": {"base": "Hf", "second": "Ta", "second_percent": 38, "third": "Si", "third_percent": 8, "fourth": null, "fourth_percent": 0, "nitrogen": 0}, "nominal_atomic_percent": {"Hf": 16.93, "O": 68.65, "Si": 2.51, "Ta": 11.91}, "method": "One cell of this glass, which learned potentials quenched from the melt and DFT then relaxed. One cell's values scatter about the glass's. Springs kept the hot anions from pairing. So fast a quench leaves more disorder than a real glass has, and the composition may really crystallise or unmix. VASP then calculated the cells in r²SCAN+rVV10 at one k-point, without spin. A cell counts as relaxed if no force is over 0.15 eV/Å. A learned potential proposes how the ions follow a strain or a field, and directions in which it slides are pinned. That can leave one cell's modulus a fifth too high. The moduli are Voigt's averages, an upper bound. Neighbours are counted within 1.32 times the cation's usual distance to its three nearest anions, and their means are over the cations. The mean bond length averages each kind of bond's median. The formation energy is from the elements' crystals and molecules, whose runs had their own cutoff and k-meshes, with no correction. The electrons' responses are plain r²SCAN's. The spectrum is of independent electrons on a finer mesh, with the empty bands raised by HSE06's shift. Tauc's line is fitted where α is 30,000 to 200,000 per cm, and no gap is given where it ends well below the cells' lowest transitions. The index is at 633 nm, from ε∞ in a finite field, with that spectrum's dispersion.", "check_against_measurements": {"summary": "Against measurements on dense films and bulk glasses of oxides and oxynitrides, this method's mean error, and its root-mean-square error in a change, were: density 1% low and 5% (45 cases); Young's modulus 18% low and 21% (29 cases); index 1% high and 3% (34 cases); dielectric constant κ 3% low and 37% (76 cases); Tauc gap 13% low and 23% (31 cases, and 1 with no value). Over amorphous materials of all sorts, they were 1% high and 2% for 50 bond lengths, and 1% high and 13% for 53 coordination numbers. No formation energy or thermal conductivity was compared.", "properties": {"density": {"bar": "met", "least_change_taken_as_resolved": "12%"}, "Young's modulus": {"bar": "missed, with an error in a change of 21% (23% among films), against a bar of 11% and 64% for predicting no change", "least_change_taken_as_resolved": "26%"}, "refractive index": {"bar": "missed, with an error in a change of 4.1% among films, against a bar of 3.5% and 19% for predicting no change", "least_change_taken_as_resolved": "7%"}, "dielectric constant κ": {"bar": "missed, with an error in a change of 37% (45% among films), against a bar of 15% and 90% for predicting no change", "least_change_taken_as_resolved": "57%"}, "Tauc gap": {"bar": "missed, with an error in a change of 23%, against a bar of 9% and 39% for predicting no change", "least_change_taken_as_resolved": "26%"}, "mean bond length": {"bar": "missed, with an error in a change of 2.7% among films, against a bar of 2% and 22% for predicting no change", "least_change_taken_as_resolved": "4%"}, "mean coordination number": {"bar": "missed, with an error in a change of 13% (15% among films), against a bar of 10% and 69% for predicting no change", "least_change_taken_as_resolved": "17%"}}}, "atoms_in_the_cell": {"Hf": 17, "O": 68, "Si": 2, "Ta": 12}, "density_g_per_cm3": 8.482, "mean_coordination": 5.968, "mean_bond_length_angstrom": 2.03, "formation_energy_ev_per_atom": -3.385, "static_dielectric_constant": 18.63, "refractive_index": 2.089, "tauc_gap_ev": 4.925, "electronic_dielectric_constant": 4.219, "hse06_gap_between_levels_at_gamma_ev": 5.054, "failures": ["It gave no elastic constants. They came out unstable, which this method's noise can cause."], "structure_from_the_learned_potential": {"cubic_cell_side_angstrom": 10.768, "positions_angstrom": {"Hf": [[3.057, 0.789, 0.723], [7.578, 6.774, 8.231], [7.798, 6.921, 1.213], [0.768, 4.384, 3.574], [2.558, 4.77, 7.481], [8.202, 9.816, 9.483], [0.594, 1.935, 6.347], [1.643, 9.621, 5.715], [5.863, 3.917, 7.846], [8.52, 10.423, 3.258], [0.023, 8.08, 8.11], [5.481, 0.327, 2.994], [8.658, 2.293, 8.47], [4.906, 9.675, 9.066], [10.038, 7.204, 4.483], [10.694, 8.44, 1.074], [0.671, 0.756, 3.299]], "O": [[3.927, 5.077, 3.563], [5.403, 6.989, 4.523], [3.854, 8.001, 9.329], [8.878, 8.865, 4.557], [7.906, 3.555, 4.008], [7.906, 5.982, 10.131], [10.4, 9.772, 9.517], [2.425, 0.793, 5.534], [1.904, 9.055, 1.132], [8.488, 1.027, 10.192], [6.622, 8.443, 9.011], [7.952, 4.219, 7.677], [6.287, 10.656, 10.129], [1.464, 9.564, 7.758], [5.033, 1.4, 1.023], [5.003, 0.401, 4.991], [1.881, 4.087, 1.979], [8.022, 6.498, 6.006], [5.86, 5.83, 8.117], [3.957, 3.197, 7.69], [5.696, 2.319, 3.264], [0.248, 8.094, 6.019], [1.049, 4.921, 10.18], [6.371, 4.363, 5.734], [7.222, 0.397, 1.89], [3.363, 5.137, 9.333], [1.601, 6.047, 4.512], [4.533, 4.474, 0.863], [8.554, 8.683, 0.585], [2.942, 6.349, 0.777], [6.631, 9.02, 6.179], [2.137, 1.448, 7.777], [9.809, 6.165, 8.381], [0.057, 0.172, 5.183], [9.444, 1.579, 2.984], [9.461, 3.552, 9.826], [1.074, 0.869, 0.044], [4.763, 10.716, 7.411], [3.132, 10.533, 9.707], [8.131, 6.901, 3.244], [3.816, 5.57, 6.243], [0.758, 2.599, 4.336], [1.88, 9.655, 3.652], [2.31, 1.313, 2.451], [10.481, 1.36, 8.18], [3.16, 8.32, 5.661], [5.811, 7.269, 1.147], [6.204, 5.108, 2.646], [3.002, 2.525, 10.457], [9.325, 2.752, 6.341], [7.739, 2.939, 1.395], [7.844, 0.36, 7.787], [7.686, 0.623, 4.822], [3.463, 7.583, 2.913], [4.024, 10.018, 2.071], [9.931, 4.095, 2.413], [1.732, 6.606, 7.948], [0.162, 7.535, 2.817], [6.602, 9.325, 3.443], [0.75, 7.618, 10.053], [6.024, 2.02, 6.758], [10.281, 10.108, 2.253], [9.942, 5.158, 4.902], [6.635, 2.749, 9.433], [1.107, 3.808, 6.685], [8.847, 8.475, 8.022], [9.837, 6.405, 0.875], [4.049, 2.976, 5.12]], "Si": [[8.753, 3.031, 2.663], [2.794, 9.004, 2.469]], "Ta": [[6.811, 1.65, 0.292], [3.384, 6.687, 4.828], [4.636, 6.043, 1.922], [7.019, 7.872, 4.694], [2.515, 6.871, 9.741], [9.938, 5.311, 10.054], [1.161, 0.31, 9.073], [6.624, 0.206, 6.274], [8.413, 4.35, 5.73], [5.505, 3.923, 4.053], [3.935, 1.623, 6.416], [2.703, 4.192, 0.319]]}}, "structure_relaxed_by_dft": {"cubic_cell_side_angstrom": 10.752, "positions_angstrom": {"Hf": [[3.051, 0.774, 0.716], [7.566, 6.751, 8.206], [7.759, 6.865, 1.232], [0.787, 4.372, 3.592], [2.544, 4.763, 7.471], [8.179, 9.787, 9.487], [0.576, 1.924, 6.331], [1.639, 9.6, 5.707], [5.84, 3.919, 7.844], [8.511, 10.413, 3.256], [0.02, 8.063, 8.09], [5.461, 0.333, 2.982], [8.636, 2.292, 8.463], [4.904, 9.649, 9.046], [10.024, 7.187, 4.473], [10.65, 8.407, 1.076], [0.686, 0.749, 3.281]], "O": [[3.95, 5.075, 3.544], [5.401, 6.976, 4.519], [3.839, 7.987, 9.324], [8.867, 8.857, 4.564], [7.891, 3.562, 3.998], [7.902, 5.969, 10.111], [10.38, 9.754, 9.51], [2.415, 0.787, 5.52], [1.886, 9.022, 1.112], [8.473, 1.023, 10.176], [6.603, 8.428, 8.991], [7.928, 4.228, 7.676], [6.269, 10.64, 10.115], [1.457, 9.551, 7.748], [5.022, 1.388, 1.024], [5.0, 0.409, 4.98], [1.896, 4.076, 1.99], [8.007, 6.487, 6.002], [5.837, 5.839, 8.099], [3.936, 3.195, 7.683], [5.699, 2.323, 3.24], [0.245, 8.085, 6.009], [1.057, 4.909, 10.16], [6.365, 4.367, 5.732], [7.21, 0.398, 1.884], [3.358, 5.133, 9.321], [1.616, 6.043, 4.524], [4.538, 4.481, 0.847], [8.521, 8.649, 0.596], [2.924, 6.341, 0.792], [6.622, 9.017, 6.19], [2.118, 1.455, 7.76], [9.792, 6.143, 8.339], [0.052, 0.167, 5.166], [9.434, 1.569, 2.969], [9.454, 3.562, 9.799], [1.064, 0.871, 0.063], [4.757, 10.732, 7.409], [3.125, 10.513, 9.685], [8.138, 6.906, 3.257], [3.823, 5.546, 6.244], [0.749, 2.574, 4.317], [1.878, 9.636, 3.643], [2.344, 1.303, 2.462], [10.455, 1.355, 8.174], [3.168, 8.316, 5.666], [5.795, 7.301, 1.126], [6.232, 5.143, 2.609], [3.011, 2.509, 10.433], [9.304, 2.746, 6.344], [7.738, 2.946, 1.391], [7.839, 0.355, 7.776], [7.676, 0.647, 4.809], [3.454, 7.566, 2.911], [4.016, 9.988, 2.052], [9.942, 4.086, 2.42], [1.718, 6.596, 7.937], [0.191, 7.52, 2.824], [6.587, 9.323, 3.444], [0.69, 7.56, 10.041], [6.028, 2.037, 6.76], [10.266, 10.077, 2.252], [9.933, 5.148, 4.891], [6.622, 2.75, 9.423], [1.125, 3.798, 6.612], [8.827, 8.456, 8.022], [9.798, 6.382, 0.908], [4.071, 2.981, 5.106]], "Si": [[8.753, 3.029, 2.658], [2.78, 8.982, 2.451]], "Ta": [[6.804, 1.647, 0.298], [3.402, 6.679, 4.83], [4.631, 6.06, 1.908], [7.017, 7.882, 4.697], [2.495, 6.858, 9.741], [9.925, 5.323, 10.037], [1.146, 0.308, 9.067], [6.616, 0.224, 6.266], [8.397, 4.35, 5.732], [5.53, 3.931, 4.032], [3.919, 1.628, 6.408], [2.707, 4.176, 0.318]]}}, "run_times": ["melt and quench on the learned potential PET-MAD-S 1.6 (with VASP's single points, to correct its pressure), 6 runs (99 to 102 atoms): 6,187 to 8,347 s each on 4 vCPUs (AMD EPYC).", "r²SCAN+rVV10 relaxation in VASP, 6 runs (99 to 102 atoms): 385 to 1,902 s each on 16 vCPUs (AMD EPYC, Intel Xeon).", "r²SCAN response to a field in VASP, 4 runs (99 to 102 atoms): 1,108 to 2,373 s each on 16 vCPUs (AMD EPYC, Intel Xeon).", "r²SCAN+rVV10 force constants in VASP, 4 runs (99 to 102 atoms): 701 to 1,036 s each on 16 vCPUs (AMD EPYC, Intel Xeon).", "r²SCAN+rVV10 elastic constants in VASP, 5 runs (99 to 102 atoms): 807 to 1,515 s each on 16 vCPUs (AMD EPYC, Intel Xeon).", "HSE06 levels in VASP, 4 runs (99 to 102 atoms): 252 to 346 s each on 16 vCPUs (AMD EPYC, Intel Xeon).", "r²SCAN optical spectrum in VASP, 4 runs (99 to 102 atoms): 746 to 1,171 s each on 16 vCPUs (AMD EPYC).", "r²SCAN+rVV10 elastic constants in VASP, with no result: 1,019 s on 16 vCPUs (AMD EPYC)."]}